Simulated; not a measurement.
{"material": "amorphous Ti₀.₇Ca₀.₃O₁.₇ on 4H-SiC", "family": "amorphous insulators on GaN and silicon carbide", "design": {"channel": "4H-SiC", "host": "Ti", "guest": "Ca", "share": 0.3, "nitrogen": 0}, "what": "one periodic stack of amorphous Ti₀.₇Ca₀.₃O₁.₇ and 4H-SiC(0001), with two interfaces", "formula": "Ca11Ti26C120H24O75Si120", "method": "Quenched from the melt with the learned potential PET-MAD, and partly relaxed in r²SCAN with the channel's inner planes held. The barriers use this stack's line-up, HSE06 edges for the channel, and dielectric-dependent PBE0 edges for the vibrating glass. The channel is two mirrored halves, whose backs are capped with hydrogen and face each other across a gap.", "check_against_measurements": {"summary": "Barriers for holes were compared with 18 photoemission values from three groups, mostly of simple oxides on GaN. A change of insulator within one group's values was 0.63 eV off, against 1.03 eV for predicting no change, but among the metal oxides alone it was hardly better than predicting no change. Barriers for electrons failed the same check (1.6 eV off, no better than no change), and oxynitrides, the interface's own dipole and the other properties are unchecked.", "properties": {"barrier for holes": {"bar": "missed, with an error in a change of 0.63 eV, where 0.5 was allowed and predicting no change gives 1.03", "least_change_taken_as_resolved": "0.65 eV"}}, "failed": {"barrier for electrons": "an error in a change of 1.63 eV, against a bar of 0.50 and 1.60 for predicting no change"}}, "known_limit": "Against 12 measured cases on GaN and SiC, ten of this method's conduction edges were within about 0.8 eV, as often high as low. MgO's was about 3 eV too low, and that of an oxide of Al and Ti 1.5 eV too high. So a change in the barrier for electrons between insulators was no better than predicting none.", "caveats": ["By our own rule, a cell is partly crystallised if its cations' strongest Bragg peak is over half a perfect crystal's. Glassy ones have 0.15 to 0.4 of it, and some lie between.", "The hybrid's gaps of these glasses can miss those of real films by about 2 eV either way. Silica's is 9.9 eV against a measured 8.9 (Afanas'ev and Stesmans, 2000), and MgO's barriers on GaN are 2.3 eV for holes and 0.1 for electrons, against a measured 1.2 and 2.8 (Supardan and colleagues, 2019)."], "quench_ps": 13.8, "partly_crystallised": false, "strongest_bragg_peak_of_the_cations": 0.199, "barriers_ev": {"electrons": -0.005, "holes": 1.97}, "r2scan_gap_at_one_k_point_ev": 1.907, "largest_force_left_ev_angstrom": 0.315, "structure_from_learned_potential": {"lattice_angstrom": [[9.228, 5.328, 0.0], [-9.228, 5.328, 0.0], [0.0, 0.0, 46.156]], "sites_fractional": [["Si", 0.0025, 0.5069, 0.5934], ["Si", 0.1697, 0.8403, 0.591], ["Si", 0.002, 0.0028, 0.5926], ["Si", 0.1726, 0.3389, 0.5964], ["Si", 0.3323, 0.6748, 0.5947], ["Si", 0.3315, 0.1673, 0.5936], ["Si", 0.4998, 0.5044, 0.5928], ["Si", 0.6743, 0.8419, 0.5952], ["Si", 0.5029, 0.0109, 0.5952], ["Si", 0.6687, 0.3374, 0.594], ["Si", 0.836, 0.6707, 0.5952], ["Si", 0.8359, 0.167, 0.5936], ["C", 0.1672, 0.6711, 0.5793], ["C", 0.3366, 0.0056, 0.5791], ["C", 0.1684, 0.172, 0.5804], ["C", 0.333, 0.5064, 0.5808], ["C", 0.5032, 0.8403, 0.5825], ["C", 0.4999, 0.3352, 0.5805], ["C", 0.6682, 0.6714, 0.5807], ["C", 0.8366, 0.0033, 0.5792], ["C", 0.6707, 0.1715, 0.5802], ["C", 0.8349, 0.503, 0.5804], ["C", 0.0012, 0.8366, 0.5794], ["C", 0.0043, 0.3383, 0.5819], ["Si", 0.1666, 0.667, 0.5388], ["Si", 0.3343, 0.0013, 0.5388], ["Si", 0.167, 0.168, 0.5394], ["Si", 0.3328, 0.5012, 0.5396], ["Si", 0.5007, 0.8346, 0.5403], ["Si", 0.4999, 0.3333, 0.5394], ["Si", 0.6671, 0.6678, 0.5397], ["Si", 0.8335, 0.0001, 0.5389], ["Si", 0.6672, 0.1673, 0.5394], ["Si", 0.8334, 0.5003, 0.5394], ["Si", 0.9996, 0.8336, 0.5389], ["Si", 0.0011, 0.3342, 0.5399], ["C", 0.1667, 0.5, 0.5257], ["C", 0.3333, 0.8333, 0.5257], ["C", 0.1667, 1.0, 0.5257], ["C", 0.3333, 0.3333, 0.5257], ["C", 0.5, 0.6667, 0.5257], ["C", 0.5, 0.1667, 0.5257], ["C", 0.6667, 0.5, 0.5257], ["C", 0.8333, 0.8333, 0.5257], ["C", 0.6667, 1.0, 0.5257], ["C", 0.8333, 0.3333, 0.5257], ["C", 0.0, 0.6667, 0.5257], ["C", 0.0, 0.1667, 0.5257], ["Si", 0.1667, 0.5, 0.4846], ["Si", 0.3333, 0.8333, 0.4846], ["Si", 0.1667, 1.0, 0.4846], ["Si", 0.3333, 0.3333, 0.4846], ["Si", 0.5, 0.6667, 0.4846], ["Si", 0.5, 0.1667, 0.4846], ["Si", 0.6667, 0.5, 0.4846], ["Si", 0.8333, 0.8333, 0.4846], ["Si", 0.6667, 1.0, 0.4846], ["Si", 0.8333, 0.3333, 0.4846], ["Si", 0.0, 0.6667, 0.4846], ["Si", 0.0, 0.1667, 0.4846], ["C", 0.1667, 0.6667, 0.471], ["C", 0.3333, 0.0, 0.471], ["C", 0.1667, 0.1667, 0.471], ["C", 0.3333, 0.5, 0.471], ["C", 0.5, 0.8333, 0.471], ["C", 0.5, 0.3333, 0.471], ["C", 0.6667, 0.6667, 0.471], ["C", 0.8333, 0.0, 0.471], ["C", 0.6667, 0.1667, 0.471], ["C", 0.8333, 0.5, 0.471], ["C", 0.0, 0.8333, 0.471], ["C", 0.0, 0.3333, 0.471], ["Si", 0.1667, 0.6667, 0.4301], ["Si", 0.3333, 0.0, 0.4301], ["Si", 0.1667, 0.1667, 0.4301], ["Si", 0.3333, 0.5, 0.4301], ["Si", 0.5, 0.8333, 0.4301], ["Si", 0.5, 0.3333, 0.4301], ["Si", 0.6667, 0.6667, 0.4301], ["Si", 0.8333, 0.0, 0.4301], ["Si", 0.6667, 0.1667, 0.4301], ["Si", 0.8333, 0.5, 0.4301], ["Si", 0.0, 0.8333, 0.4301], ["Si", 0.0, 0.3333, 0.4301], ["C", 1.0, 0.5, 0.4166], ["C", 0.1667, 0.8333, 0.4166], ["C", 0.0, 0.0, 0.4166], ["C", 0.1667, 0.3333, 0.4166], ["C", 0.3333, 0.6667, 0.4166], ["C", 0.3333, 0.1667, 0.4166], ["C", 0.5, 0.5, 0.4166], ["C", 0.6667, 0.8333, 0.4166], ["C", 0.5, 1.0, 0.4166], ["C", 0.6667, 0.3333, 0.4166], ["C", 0.8333, 0.6667, 0.4166], ["C", 0.8333, 0.1667, 0.4166], ["Si", 1.0, 0.5, 0.3755], ["Si", 0.1667, 0.8333, 0.3755], ["Si", 0.0, 0.0, 0.3755], ["Si", 0.1667, 0.3333, 0.3755], ["Si", 0.3333, 0.6667, 0.3755], ["Si", 0.3333, 0.1667, 0.3755], ["Si", 0.5, 0.5, 0.3755], ["Si", 0.6667, 0.8333, 0.3755], ["Si", 0.5, 1.0, 0.3755], ["Si", 0.6667, 0.3333, 0.3755], ["Si", 0.8333, 0.6667, 0.3755], ["Si", 0.8333, 0.1667, 0.3755], ["C", 0.1667, 0.6667, 0.3619], ["C", 0.3333, 0.0, 0.3619], ["C", 0.1667, 0.1667, 0.3619], ["C", 0.3333, 0.5, 0.3619], ["C", 0.5, 0.8333, 0.3619], ["C", 0.5, 0.3333, 0.3619], ["C", 0.6667, 0.6667, 0.3619], ["C", 0.8333, 0.0, 0.3619], ["C", 0.6667, 0.1667, 0.3619], ["C", 0.8333, 0.5, 0.3619], ["C", 0.0, 0.8333, 0.3619], ["C", 0.0, 0.3333, 0.3619], ["H", 0.1667, 0.6667, 0.3387], ["H", 0.3333, 0.0, 0.3387], ["H", 0.1667, 0.1667, 0.3387], ["H", 0.3333, 0.5, 0.3387], ["H", 0.5, 0.8333, 0.3387], ["H", 0.5, 0.3333, 0.3387], ["H", 0.6667, 0.6667, 0.3387], ["H", 0.8333, 0.0, 0.3387], ["H", 0.6667, 0.1667, 0.3387], ["H", 0.8333, 0.5, 0.3387], ["H", 0.0, 0.8333, 0.3387], ["H", 0.0, 0.3333, 0.3387], ["Si", 0.0017, 0.499, 0.9997], ["Si", 0.1664, 0.8345, 0.0003], ["Si", 0.0012, 0.0065, 0.9983], ["Si", 0.1679, 0.3336, 0.0012], ["Si", 0.3353, 0.6691, 0.9997], ["Si", 0.3344, 0.1667, 0.0021], ["Si", 0.5033, 0.4982, 0.9988], ["Si", 0.6642, 0.835, 0.999], ["Si", 0.4964, 0.9982, 0.0002], ["Si", 0.667, 0.3325, 0.0012], ["Si", 0.8322, 0.6659, 0.9989], ["Si", 0.8299, 0.1669, 0.9998], ["C", 0.167, 0.667, 0.0129], ["C", 0.3324, 0.9994, 0.0145], ["C", 0.1671, 0.1669, 0.0143], ["C", 0.3362, 0.5019, 0.0129], ["C", 0.4998, 0.834, 0.0138], ["C", 0.5007, 0.3331, 0.0143], ["C", 0.6668, 0.6688, 0.0126], ["C", 0.8323, 0.0003, 0.0125], ["C", 0.6637, 0.1646, 0.0139], ["C", 0.8354, 0.5013, 0.0136], ["C", 0.9985, 0.8356, 0.0119], ["C", 0.9994, 0.3322, 0.0138], ["Si", 0.1666, 0.6665, 0.0543], ["Si", 0.3334, 0.9999, 0.055], ["Si", 0.1663, 0.1663, 0.0549], ["Si", 0.3343, 0.5007, 0.0542], ["Si", 0.5002, 0.8334, 0.0545], ["Si", 0.5002, 0.3335, 0.0549], ["Si", 0.6666, 0.6672, 0.0539], ["Si", 0.8331, 0.9998, 0.054], ["Si", 0.666, 0.1661, 0.0546], ["Si", 0.834, 0.5005, 0.0544], ["Si", 0.9993, 0.8338, 0.0538], ["Si", 0.9996, 0.3331, 0.0545], ["C", 0.1667, 0.5, 0.0681], ["C", 0.3333, 0.8333, 0.0681], ["C", 0.1667, 1.0, 0.0681], ["C", 0.3333, 0.3333, 0.0681], ["C", 0.5, 0.6667, 0.0681], ["C", 0.5, 0.1667, 0.0681], ["C", 0.6667, 0.5, 0.0681], ["C", 0.8333, 0.8333, 0.0681], ["C", 0.6667, 1.0, 0.0681], ["C", 0.8333, 0.3333, 0.0681], ["C", 0.0, 0.6667, 0.0681], ["C", 0.0, 0.1667, 0.0681], ["Si", 0.1667, 0.5, 0.1091], ["Si", 0.3333, 0.8333, 0.1091], ["Si", 0.1667, 1.0, 0.1091], ["Si", 0.3333, 0.3333, 0.1091], ["Si", 0.5, 0.6667, 0.1091], ["Si", 0.5, 0.1667, 0.1091], ["Si", 0.6667, 0.5, 0.1091], ["Si", 0.8333, 0.8333, 0.1091], ["Si", 0.6667, 1.0, 0.1091], ["Si", 0.8333, 0.3333, 0.1091], ["Si", 0.0, 0.6667, 0.1091], ["Si", 0.0, 0.1667, 0.1091], ["C", 0.1667, 0.6667, 0.1228], ["C", 0.3333, 0.0, 0.1228], ["C", 0.1667, 0.1667, 0.1228], ["C", 0.3333, 0.5, 0.1228], ["C", 0.5, 0.8333, 0.1228], ["C", 0.5, 0.3333, 0.1228], ["C", 0.6667, 0.6667, 0.1228], ["C", 0.8333, 0.0, 0.1228], ["C", 0.6667, 0.1667, 0.1228], ["C", 0.8333, 0.5, 0.1228], ["C", 0.0, 0.8333, 0.1228], ["C", 0.0, 0.3333, 0.1228], ["Si", 0.1667, 0.6667, 0.1637], ["Si", 0.3333, 0.0, 0.1637], ["Si", 0.1667, 0.1667, 0.1637], ["Si", 0.3333, 0.5, 0.1637], ["Si", 0.5, 0.8333, 0.1637], ["Si", 0.5, 0.3333, 0.1637], ["Si", 0.6667, 0.6667, 0.1637], ["Si", 0.8333, 0.0, 0.1637], ["Si", 0.6667, 0.1667, 0.1637], ["Si", 0.8333, 0.5, 0.1637], ["Si", 0.0, 0.8333, 0.1637], ["Si", 0.0, 0.3333, 0.1637], ["C", 1.0, 0.5, 0.1772], ["C", 0.1667, 0.8333, 0.1772], ["C", 0.0, 0.0, 0.1772], ["C", 0.1667, 0.3333, 0.1772], ["C", 0.3333, 0.6667, 0.1772], ["C", 0.3333, 0.1667, 0.1772], ["C", 0.5, 0.5, 0.1772], ["C", 0.6667, 0.8333, 0.1772], ["C", 0.5, 1.0, 0.1772], ["C", 0.6667, 0.3333, 0.1772], ["C", 0.8333, 0.6667, 0.1772], ["C", 0.8333, 0.1667, 0.1772], ["Si", 1.0, 0.5, 0.2182], ["Si", 0.1667, 0.8333, 0.2182], ["Si", 0.0, 0.0, 0.2182], ["Si", 0.1667, 0.3333, 0.2182], ["Si", 0.3333, 0.6667, 0.2182], ["Si", 0.3333, 0.1667, 0.2182], ["Si", 0.5, 0.5, 0.2182], ["Si", 0.6667, 0.8333, 0.2182], ["Si", 0.5, 1.0, 0.2182], ["Si", 0.6667, 0.3333, 0.2182], ["Si", 0.8333, 0.6667, 0.2182], ["Si", 0.8333, 0.1667, 0.2182], ["C", 0.1667, 0.6667, 0.2319], ["C", 0.3333, 0.0, 0.2319], ["C", 0.1667, 0.1667, 0.2319], ["C", 0.3333, 0.5, 0.2319], ["C", 0.5, 0.8333, 0.2319], ["C", 0.5, 0.3333, 0.2319], ["C", 0.6667, 0.6667, 0.2319], ["C", 0.8333, 0.0, 0.2319], ["C", 0.6667, 0.1667, 0.2319], ["C", 0.8333, 0.5, 0.2319], ["C", 0.0, 0.8333, 0.2319], ["C", 0.0, 0.3333, 0.2319], ["H", 0.1667, 0.6667, 0.255], ["H", 0.3333, 0.0, 0.255], ["H", 0.1667, 0.1667, 0.255], ["H", 0.3333, 0.5, 0.255], ["H", 0.5, 0.8333, 0.255], ["H", 0.5, 0.3333, 0.255], ["H", 0.6667, 0.6667, 0.255], ["H", 0.8333, 0.0, 0.255], ["H", 0.6667, 0.1667, 0.255], ["H", 0.8333, 0.5, 0.255], ["H", 0.0, 0.8333, 0.255], ["H", 0.0, 0.3333, 0.255], ["O", 0.3943, 0.0991, 0.7423], ["Ti", 0.1959, 0.1879, 0.9427], ["Ti", 0.4999, 0.0347, 0.8958], ["O", 0.7125, 0.865, 0.7655], ["Ti", 0.4944, 0.8309, 0.9397], ["O", 0.0084, 0.4871, 0.9641], ["O", 0.522, 0.4857, 0.9642], ["Ti", 0.5271, 0.7682, 0.7659], ["O", 0.7026, 0.8627, 0.6303], ["O", 0.2518, 0.3644, 0.7111], ["O", 0.9118, 0.6292, 0.8127], ["O", 0.0773, 0.0398, 0.6798], ["Ca", 0.0954, 0.1291, 0.7265], ["O", 0.4408, 0.6526, 0.7324], ["Ti", 0.1773, 0.166, 0.8059], ["O", 0.5931, 0.4316, 0.8033], ["O", 0.4961, 0.8864, 0.6858], ["Ti", 0.3866, 0.706, 0.6972], ["O", 0.3361, 0.101, 0.7952], ["O", 0.3057, 0.685, 0.63], ["O", 0.1471, 0.5774, 0.8189], ["O", 0.471, 0.158, 0.9151], ["Ti", 0.8324, 0.2029, 0.7154], ["Ti", 0.462, 0.2635, 0.7681], ["O", 0.9262, 0.1812, 0.7447], ["O", 0.4591, 0.6884, 0.9123], ["O", 0.0227, 0.994, 0.8045], ["Ca", 0.7342, 0.1081, 0.7759], ["O", 0.6644, 0.3327, 0.6297], ["O", 0.8372, 0.5611, 0.7569], ["O", 0.4652, 0.3411, 0.6724], ["Ti", 0.5649, 0.5788, 0.8179], ["O", 0.6396, 0.2773, 0.7687], ["O", 0.6423, 0.0828, 0.7289], ["O", 0.3301, 0.8432, 0.7294], ["Ti", 0.3292, 0.931, 0.7694], ["O", 0.9673, 0.2974, 0.9175], ["O", 0.1783, 0.3301, 0.9659], ["O", 0.1076, 0.2884, 0.8142], ["O", 0.1934, 0.63, 0.6857], ["Ca", 0.8838, 0.7957, 0.7743], ["O", 0.4333, 0.5911, 0.6754], ["O", 0.2635, 0.1651, 0.8422], ["O", 0.8041, 0.6307, 0.6962], ["O", 0.1795, 0.0288, 0.921], ["O", 0.4689, 0.0764, 0.8584], ["Ti", 0.3105, 0.0152, 0.835], ["Ca", 0.4146, 0.3047, 0.8815], ["O", 0.4871, 0.499, 0.628], ["Ti", 0.18, 0.9899, 0.657], ["O", 0.6772, 0.3373, 0.9658], ["Ca", 0.2121, 0.489, 0.9299], ["Ti", 0.1144, 0.7251, 0.8139], ["O", 0.2554, 0.2628, 0.7685], ["O", 0.195, 0.3456, 0.632], ["O", 0.6504, 0.8466, 0.9628], ["Ti", 0.8651, 0.3422, 0.9404], ["Ti", 0.783, 0.4591, 0.7886], ["O", 0.4567, 0.6101, 0.7907], ["Ti", 0.8691, 0.0146, 0.6539], ["Ca", 0.6802, 0.4171, 0.7166], ["O", 0.8892, 0.3603, 0.7934], ["Ti", 0.5057, 0.1915, 0.6539], ["O", 0.5026, 0.0438, 0.6297], ["Ca", 0.8415, 0.0238, 0.9291], ["Ca", 0.8493, 0.3321, 0.6582], ["O", 0.4744, 0.9812, 0.9647], ["Ti", 0.3547, 0.4104, 0.6587], ["Ti", 0.4662, 0.0146, 0.7094], ["O", 0.0107, 0.0366, 0.963], ["O", 0.3198, 0.1531, 0.6296], ["O", 0.839, 0.6701, 0.6294], ["O", 0.9945, 0.882, 0.7314], ["O", 0.8414, 0.1559, 0.6288], ["O", 0.7958, 0.44, 0.9192], ["O", 0.3463, 0.0431, 0.6789], ["O", 0.8187, 0.1713, 0.9647], ["O", 0.0075, 0.0039, 0.6284], ["Ti", 0.9367, 0.8178, 0.6958], ["O", 0.8864, 0.3921, 0.7101], ["O", 0.597, 0.5138, 0.9082], ["Ti", 0.5907, 0.6602, 0.8899], ["O", 0.7646, 0.817, 0.8874], ["O", 0.3509, 0.8771, 0.9148], ["O", 0.3288, 0.1587, 0.9659], ["O", 0.1332, 0.8547, 0.8458], ["Ti", 0.3009, 0.9883, 0.9402], ["Ti", 0.685, 0.4923, 0.942], ["O", 0.0864, 0.801, 0.6749], ["O", 0.5022, 0.5471, 0.8568], ["O", 0.8192, 0.6493, 0.9633], ["O", 0.178, 0.848, 0.6267], ["O", 0.1764, 0.4853, 0.7598], ["O", 0.4968, 0.415, 0.7443], ["O", 0.7287, 0.7383, 0.8187], ["O", 0.8027, 0.8722, 0.6811], ["O", 0.1351, 0.7801, 0.7733], ["O", 0.6211, 0.2077, 0.6839], ["Ca", 0.6701, 0.6562, 0.6582], ["O", 0.6285, 0.9919, 0.9136], ["Ti", 0.1545, 0.6849, 0.65], ["Ti", 0.326, 0.4412, 0.7439], ["Ti", 0.0849, 0.422, 0.7947], ["O", 0.3461, 0.6801, 0.9639], ["O", 0.2585, 0.31, 0.9135], ["O", 0.8924, 0.1576, 0.6818], ["O", 0.1765, 0.8482, 0.965], ["Ca", 0.0653, 0.6139, 0.7316], ["Ca", 0.9183, 0.8534, 0.8476], ["O", 0.0127, 0.5245, 0.6302], ["O", 0.3188, 0.8778, 0.8116], ["O", 0.4957, 0.9177, 0.7757]]}, "structure_after_r2scan": {"lattice_angstrom": [[9.228, 5.328, 0.0], [-9.228, 5.328, 0.0], [0.0, 0.0, 46.156]], "sites_fractional": [["Si", 0.003, 0.5055, 0.5931], ["Si", 0.169, 0.8349, 0.5921], ["Si", 0.0014, 0.999, 0.5928], ["Si", 0.1701, 0.3322, 0.5951], ["Si", 0.3316, 0.668, 0.5941], ["Si", 0.3329, 0.1633, 0.5932], ["Si", 0.4982, 0.4963, 0.5927], ["Si", 0.6694, 0.8351, 0.5945], ["Si", 0.5023, 0.0044, 0.5942], ["Si", 0.6704, 0.3333, 0.5934], ["Si", 0.8331, 0.6658, 0.5958], ["Si", 0.8352, 0.1649, 0.5933], ["C", 0.1681, 0.6683, 0.5791], ["C", 0.3351, 0.0005, 0.5794], ["C", 0.1679, 0.1665, 0.5801], ["C", 0.3329, 0.501, 0.5807], ["C", 0.5011, 0.8346, 0.5818], ["C", 0.5007, 0.3307, 0.5801], ["C", 0.6656, 0.6661, 0.581], ["C", 0.8348, 0.9991, 0.5796], ["C", 0.6699, 0.167, 0.5797], ["C", 0.8349, 0.5009, 0.5804], ["C", 0.0003, 0.8324, 0.5802], ["C", 0.0032, 0.3355, 0.5817], ["Si", 0.1667, 0.6668, 0.5387], ["Si", 0.3337, 0.0003, 0.5389], ["Si", 0.1669, 0.1667, 0.5392], ["Si", 0.3329, 0.5003, 0.5395], ["Si", 0.5003, 0.8334, 0.5399], ["Si", 0.5001, 0.3325, 0.5392], ["Si", 0.6665, 0.6668, 0.5397], ["Si", 0.8333, 0.9995, 0.539], ["Si", 0.6672, 0.1666, 0.5392], ["Si", 0.8336, 0.5002, 0.5395], ["Si", 0.9996, 0.8328, 0.5393], ["Si", 0.0007, 0.3338, 0.5398], ["C", 0.1667, 0.5, 0.5257], ["C", 0.3333, 0.8333, 0.5257], ["C", 0.1667, 1.0, 0.5257], ["C", 0.3333, 0.3333, 0.5257], ["C", 0.5, 0.6667, 0.5257], ["C", 0.5, 0.1667, 0.5257], ["C", 0.6667, 0.5, 0.5257], ["C", 0.8333, 0.8333, 0.5257], ["C", 0.6667, 1.0, 0.5257], ["C", 0.8333, 0.3333, 0.5257], ["C", 0.0, 0.6667, 0.5257], ["C", 0.0, 0.1667, 0.5257], ["Si", 0.1667, 0.5, 0.4846], ["Si", 0.3333, 0.8333, 0.4846], ["Si", 0.1667, 1.0, 0.4846], ["Si", 0.3333, 0.3333, 0.4846], ["Si", 0.5, 0.6667, 0.4846], ["Si", 0.5, 0.1667, 0.4846], ["Si", 0.6667, 0.5, 0.4846], ["Si", 0.8333, 0.8333, 0.4846], ["Si", 0.6667, 1.0, 0.4846], ["Si", 0.8333, 0.3333, 0.4846], ["Si", 0.0, 0.6667, 0.4846], ["Si", 0.0, 0.1667, 0.4846], ["C", 0.1667, 0.6667, 0.471], ["C", 0.3333, 0.0, 0.471], ["C", 0.1667, 0.1667, 0.471], ["C", 0.3333, 0.5, 0.471], ["C", 0.5, 0.8333, 0.471], ["C", 0.5, 0.3333, 0.471], ["C", 0.6667, 0.6667, 0.471], ["C", 0.8333, 0.0, 0.471], ["C", 0.6667, 0.1667, 0.471], ["C", 0.8333, 0.5, 0.471], ["C", 0.0, 0.8333, 0.471], ["C", 0.0, 0.3333, 0.471], ["Si", 0.1667, 0.6667, 0.4301], ["Si", 0.3333, 0.0, 0.4301], ["Si", 0.1667, 0.1667, 0.4301], ["Si", 0.3333, 0.5, 0.4301], ["Si", 0.5, 0.8333, 0.4301], ["Si", 0.5, 0.3333, 0.4301], ["Si", 0.6667, 0.6667, 0.4301], ["Si", 0.8333, 0.0, 0.4301], ["Si", 0.6667, 0.1667, 0.4301], ["Si", 0.8333, 0.5, 0.4301], ["Si", 0.0, 0.8333, 0.4301], ["Si", 0.0, 0.3333, 0.4301], ["C", 1.0, 0.5, 0.4166], ["C", 0.1667, 0.8333, 0.4166], ["C", 0.0, 0.0, 0.4166], ["C", 0.1667, 0.3333, 0.4166], ["C", 0.3333, 0.6667, 0.4166], ["C", 0.3333, 0.1667, 0.4166], ["C", 0.5, 0.5, 0.4166], ["C", 0.6667, 0.8333, 0.4166], ["C", 0.5, 1.0, 0.4166], ["C", 0.6667, 0.3333, 0.4166], ["C", 0.8333, 0.6667, 0.4166], ["C", 0.8333, 0.1667, 0.4166], ["Si", 1.0, 0.5, 0.3755], ["Si", 0.1667, 0.8333, 0.3755], ["Si", 0.0, 0.0, 0.3755], ["Si", 0.1667, 0.3333, 0.3755], ["Si", 0.3333, 0.6667, 0.3755], ["Si", 0.3333, 0.1667, 0.3755], ["Si", 0.5, 0.5, 0.3755], ["Si", 0.6667, 0.8333, 0.3755], ["Si", 0.5, 1.0, 0.3755], ["Si", 0.6667, 0.3333, 0.3755], ["Si", 0.8333, 0.6667, 0.3755], ["Si", 0.8333, 0.1667, 0.3755], ["C", 0.1667, 0.6667, 0.3619], ["C", 0.3333, 0.0, 0.3619], ["C", 0.1667, 0.1667, 0.3619], ["C", 0.3333, 0.5, 0.3619], ["C", 0.5, 0.8333, 0.3619], ["C", 0.5, 0.3333, 0.3619], ["C", 0.6667, 0.6667, 0.3619], ["C", 0.8333, 0.0, 0.3619], ["C", 0.6667, 0.1667, 0.3619], ["C", 0.8333, 0.5, 0.3619], ["C", 0.0, 0.8333, 0.3619], ["C", 0.0, 0.3333, 0.3619], ["H", 0.1667, 0.6667, 0.3387], ["H", 0.3333, 0.0, 0.3387], ["H", 0.1667, 0.1667, 0.3387], ["H", 0.3333, 0.5, 0.3387], ["H", 0.5, 0.8333, 0.3387], ["H", 0.5, 0.3333, 0.3387], ["H", 0.6667, 0.6667, 0.3387], ["H", 0.8333, 0.0, 0.3387], ["H", 0.6667, 0.1667, 0.3387], ["H", 0.8333, 0.5, 0.3387], ["H", 0.0, 0.8333, 0.3387], ["H", 0.0, 0.3333, 0.3387], ["Si", 0.0005, 0.4982, 0.9998], ["Si", 0.1653, 0.8337, 0.0], ["Si", 0.9995, 0.0039, 0.9986], ["Si", 0.167, 0.3322, 0.0015], ["Si", 0.3329, 0.6664, 0.0003], ["Si", 0.3346, 0.1658, 0.002], ["Si", 0.5009, 0.4977, 0.9995], ["Si", 0.6624, 0.8327, 0.9991], ["Si", 0.4957, 0.9962, 1.0], ["Si", 0.665, 0.3316, 0.0013], ["Si", 0.8292, 0.6642, 0.9987], ["Si", 0.8285, 0.1672, 0.0004], ["C", 0.1655, 0.6663, 0.013], ["C", 0.3319, 0.9984, 0.0143], ["C", 0.1664, 0.165, 0.0142], ["C", 0.3342, 0.5002, 0.0134], ["C", 0.4986, 0.8324, 0.0139], ["C", 0.4996, 0.3323, 0.0144], ["C", 0.6655, 0.6678, 0.0129], ["C", 0.8311, 0.9996, 0.0123], ["C", 0.6619, 0.1639, 0.014], ["C", 0.8339, 0.5001, 0.0133], ["C", 0.9969, 0.8336, 0.0117], ["C", 0.9989, 0.3318, 0.0138], ["Si", 0.1663, 0.6665, 0.0543], ["Si", 0.3333, 0.9997, 0.0549], ["Si", 0.1663, 0.1658, 0.0548], ["Si", 0.334, 0.5004, 0.0544], ["Si", 0.4999, 0.8331, 0.0546], ["Si", 0.5, 0.3332, 0.0549], ["Si", 0.6664, 0.6671, 0.054], ["Si", 0.8329, 0.9995, 0.054], ["Si", 0.6654, 0.1658, 0.0547], ["Si", 0.8337, 0.5003, 0.0543], ["Si", 0.999, 0.8334, 0.0538], ["Si", 0.9996, 0.333, 0.0546], ["C", 0.1667, 0.5, 0.0681], ["C", 0.3333, 0.8333, 0.0681], ["C", 0.1667, 1.0, 0.0681], ["C", 0.3333, 0.3333, 0.0681], ["C", 0.5, 0.6667, 0.0681], ["C", 0.5, 0.1667, 0.0681], ["C", 0.6667, 0.5, 0.0681], ["C", 0.8333, 0.8333, 0.0681], ["C", 0.6667, 1.0, 0.0681], ["C", 0.8333, 0.3333, 0.0681], ["C", 0.0, 0.6667, 0.0681], ["C", 0.0, 0.1667, 0.0681], ["Si", 0.1667, 0.5, 0.1091], ["Si", 0.3333, 0.8333, 0.1091], ["Si", 0.1667, 1.0, 0.1091], ["Si", 0.3333, 0.3333, 0.1091], ["Si", 0.5, 0.6667, 0.1091], ["Si", 0.5, 0.1667, 0.1091], ["Si", 0.6667, 0.5, 0.1091], ["Si", 0.8333, 0.8333, 0.1091], ["Si", 0.6667, 1.0, 0.1091], ["Si", 0.8333, 0.3333, 0.1091], ["Si", 0.0, 0.6667, 0.1091], ["Si", 0.0, 0.1667, 0.1091], ["C", 0.1667, 0.6667, 0.1228], ["C", 0.3333, 0.0, 0.1228], ["C", 0.1667, 0.1667, 0.1228], ["C", 0.3333, 0.5, 0.1228], ["C", 0.5, 0.8333, 0.1228], ["C", 0.5, 0.3333, 0.1228], ["C", 0.6667, 0.6667, 0.1228], ["C", 0.8333, 0.0, 0.1228], ["C", 0.6667, 0.1667, 0.1228], ["C", 0.8333, 0.5, 0.1228], ["C", 0.0, 0.8333, 0.1228], ["C", 0.0, 0.3333, 0.1228], ["Si", 0.1667, 0.6667, 0.1637], ["Si", 0.3333, 0.0, 0.1637], ["Si", 0.1667, 0.1667, 0.1637], ["Si", 0.3333, 0.5, 0.1637], ["Si", 0.5, 0.8333, 0.1637], ["Si", 0.5, 0.3333, 0.1637], ["Si", 0.6667, 0.6667, 0.1637], ["Si", 0.8333, 0.0, 0.1637], ["Si", 0.6667, 0.1667, 0.1637], ["Si", 0.8333, 0.5, 0.1637], ["Si", 0.0, 0.8333, 0.1637], ["Si", 0.0, 0.3333, 0.1637], ["C", 1.0, 0.5, 0.1772], ["C", 0.1667, 0.8333, 0.1772], ["C", 0.0, 0.0, 0.1772], ["C", 0.1667, 0.3333, 0.1772], ["C", 0.3333, 0.6667, 0.1772], ["C", 0.3333, 0.1667, 0.1772], ["C", 0.5, 0.5, 0.1772], ["C", 0.6667, 0.8333, 0.1772], ["C", 0.5, 1.0, 0.1772], ["C", 0.6667, 0.3333, 0.1772], ["C", 0.8333, 0.6667, 0.1772], ["C", 0.8333, 0.1667, 0.1772], ["Si", 1.0, 0.5, 0.2182], ["Si", 0.1667, 0.8333, 0.2182], ["Si", 0.0, 0.0, 0.2182], ["Si", 0.1667, 0.3333, 0.2182], ["Si", 0.3333, 0.6667, 0.2182], ["Si", 0.3333, 0.1667, 0.2182], ["Si", 0.5, 0.5, 0.2182], ["Si", 0.6667, 0.8333, 0.2182], ["Si", 0.5, 1.0, 0.2182], ["Si", 0.6667, 0.3333, 0.2182], ["Si", 0.8333, 0.6667, 0.2182], ["Si", 0.8333, 0.1667, 0.2182], ["C", 0.1667, 0.6667, 0.2319], ["C", 0.3333, 0.0, 0.2319], ["C", 0.1667, 0.1667, 0.2319], ["C", 0.3333, 0.5, 0.2319], ["C", 0.5, 0.8333, 0.2319], ["C", 0.5, 0.3333, 0.2319], ["C", 0.6667, 0.6667, 0.2319], ["C", 0.8333, 0.0, 0.2319], ["C", 0.6667, 0.1667, 0.2319], ["C", 0.8333, 0.5, 0.2319], ["C", 0.0, 0.8333, 0.2319], ["C", 0.0, 0.3333, 0.2319], ["H", 0.1667, 0.6667, 0.255], ["H", 0.3333, 0.0, 0.255], ["H", 0.1667, 0.1667, 0.255], ["H", 0.3333, 0.5, 0.255], ["H", 0.5, 0.8333, 0.255], ["H", 0.5, 0.3333, 0.255], ["H", 0.6667, 0.6667, 0.255], ["H", 0.8333, 0.0, 0.255], ["H", 0.6667, 0.1667, 0.255], ["H", 0.8333, 0.5, 0.255], ["H", 0.0, 0.8333, 0.255], ["H", 0.0, 0.3333, 0.255], ["O", 0.3262, 0.0167, 0.743], ["Ti", 0.1891, 0.1781, 0.9438], ["Ti", 0.4888, 0.9984, 0.8942], ["O", 0.6641, 0.8052, 0.765], ["Ti", 0.4869, 0.8092, 0.9396], ["O", 0.0054, 0.4865, 0.964], ["O", 0.5159, 0.486, 0.9649], ["Ti", 0.4801, 0.7042, 0.7686], ["O", 0.6883, 0.8504, 0.6305], ["O", 0.1824, 0.348, 0.7201], ["O", 0.8515, 0.5544, 0.8167], ["O", 0.1618, 0.1095, 0.6777], ["Ca", 0.0264, 0.0931, 0.7181], ["O", 0.3882, 0.5923, 0.7359], ["Ti", 0.1226, 0.0937, 0.8097], ["O", 0.5374, 0.3575, 0.8063], ["O", 0.3821, 0.7669, 0.6874], ["Ti", 0.3013, 0.5802, 0.699], ["O", 0.2813, 0.0206, 0.7964], ["O", 0.3083, 0.6707, 0.6298], ["O", 0.0773, 0.496, 0.8281], ["O", 0.4802, 0.1375, 0.912], ["Ti", 0.7654, 0.1455, 0.7114], ["Ti", 0.3947, 0.1804, 0.7667], ["O", 0.8448, 0.1047, 0.7413], ["O", 0.4353, 0.6586, 0.9131], ["O", 0.9743, 0.918, 0.807], ["Ca", 0.6685, 0.0465, 0.7729], ["O", 0.673, 0.3251, 0.6289], ["O", 0.7782, 0.4982, 0.7598], ["O", 0.4819, 0.3147, 0.6728], ["Ti", 0.506, 0.5037, 0.8186], ["O", 0.5803, 0.2124, 0.7678], ["O", 0.5654, 0.0068, 0.7232], ["O", 0.2387, 0.7557, 0.7347], ["Ti", 0.2589, 0.8478, 0.7719], ["O", 0.9449, 0.2922, 0.9174], ["O", 0.1765, 0.3256, 0.9663], ["O", 0.038, 0.2017, 0.8198], ["O", 0.1206, 0.5419, 0.6829], ["Ca", 0.8425, 0.7424, 0.7727], ["O", 0.3844, 0.5038, 0.6769], ["O", 0.2197, 0.0938, 0.844], ["O", 0.7782, 0.59, 0.6974], ["O", 0.2, 0.0361, 0.9195], ["O", 0.4273, 0.0005, 0.8567], ["Ti", 0.2626, 0.9405, 0.8358], ["Ca", 0.3619, 0.241, 0.8837], ["O", 0.4833, 0.4746, 0.628], ["Ti", 0.1981, 0.9895, 0.6593], ["O", 0.671, 0.3356, 0.9655], ["Ca", 0.1935, 0.4776, 0.9306], ["Ti", 0.0545, 0.6481, 0.8189], ["O", 0.2091, 0.202, 0.7745], ["O", 0.1879, 0.3264, 0.6304], ["O", 0.6481, 0.8404, 0.9629], ["Ti", 0.8541, 0.3471, 0.941], ["Ti", 0.7211, 0.3909, 0.7911], ["O", 0.3966, 0.5279, 0.7901], ["Ti", 0.8518, 0.9988, 0.6502], ["Ca", 0.6348, 0.3695, 0.7166], ["O", 0.8217, 0.285, 0.7965], ["Ti", 0.5324, 0.1805, 0.6535], ["O", 0.5045, 0.0269, 0.6289], ["Ca", 0.8373, 0.0385, 0.9318], ["Ca", 0.8911, 0.3427, 0.6615], ["O", 0.476, 0.977, 0.9644], ["Ti", 0.343, 0.3423, 0.6542], ["Ti", 0.3797, 0.9155, 0.7113], ["O", 0.0086, 0.0312, 0.9626], ["O", 0.3282, 0.1548, 0.6297], ["O", 0.8269, 0.6633, 0.63], ["O", 0.9676, 0.8535, 0.7314], ["O", 0.8432, 0.1543, 0.6287], ["O", 0.797, 0.4538, 0.9198], ["O", 0.3633, 0.0184, 0.6792], ["O", 0.8149, 0.1748, 0.9654], ["O", 0.0007, 0.0002, 0.6289], ["Ti", 0.925, 0.7699, 0.697], ["O", 0.8445, 0.3386, 0.7158], ["O", 0.5548, 0.4607, 0.9093], ["Ti", 0.5397, 0.5978, 0.8896], ["O", 0.7124, 0.7409, 0.8833], ["O", 0.3436, 0.8564, 0.9164], ["O", 0.3336, 0.1581, 0.9657], ["O", 0.0827, 0.7839, 0.8483], ["Ti", 0.3103, 0.9849, 0.9408], ["Ti", 0.6728, 0.4879, 0.9425], ["O", 0.0966, 0.7989, 0.6781], ["O", 0.4447, 0.4777, 0.8572], ["O", 0.8114, 0.6476, 0.9632], ["O", 0.1777, 0.8371, 0.6279], ["O", 0.114, 0.4156, 0.7707], ["O", 0.4278, 0.3367, 0.7441], ["O", 0.6675, 0.664, 0.8159], ["O", 0.8439, 0.866, 0.6784], ["O", 0.0638, 0.7019, 0.7783], ["O", 0.6567, 0.195, 0.6797], ["Ca", 0.6541, 0.6347, 0.6592], ["O", 0.6203, 0.9588, 0.9114], ["Ti", 0.1675, 0.675, 0.6514], ["Ti", 0.2743, 0.3852, 0.7529], ["Ti", 0.0144, 0.3429, 0.8037], ["O", 0.3394, 0.6709, 0.9645], ["O", 0.2235, 0.2895, 0.9134], ["O", 0.8776, 0.1262, 0.6824], ["O", 0.1762, 0.8486, 0.9647], ["Ca", 0.0133, 0.5284, 0.7405], ["Ca", 0.8554, 0.7592, 0.8464], ["O", 0.0181, 0.529, 0.6293], ["O", 0.2606, 0.7921, 0.8134], ["O", 0.4389, 0.8487, 0.7754]]}, "definitions": "The barrier for holes is the channel's valence edge less the insulator's, and that for electrons is the insulator's conduction edge less the channel's. By our own rule, the glass's valence edge passes over one filled level for every 20 anions, which in oxides usually puts it 0.2 to 0.7 eV under the highest, and with nitrogen can put it further. Its conduction edge passes over up to as many empty levels that are spread over fewer than ten atoms.", "run_times": ["r²SCAN and HSE06 on the channel's crystal (8 atoms): 8 s on 16 vCPUs (Intel Xeon).", "melt, quench and vibrations of the glass with PET-MAD, 6 runs (108 atoms): 1,785 to 2,761 s each on 4 vCPUs (AMD EPYC).", "r²SCAN relaxation of the glass in the DFT code, 6 runs (108 atoms): 298 to 961 s each on 16 vCPUs (Intel Xeon).", "levels of the glass in the DFT code, once with HSE06 and twice with dielectric-dependent PBE0, 6 runs (108 atoms): 415 to 753 s each on 16 vCPUs (Intel Xeon).", "melt and quench of the insulator on the channel with PET-MAD, 10 runs (280 atoms): 1,020 to 1,749 s each on 16 vCPUs (AMD EPYC, Intel Xeon).", "r²SCAN relaxation of the stack in the DFT code, 10 runs (376 atoms): 242 to 512 s each on 16 vCPUs (Intel Xeon)."]}